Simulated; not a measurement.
{"formula": "CsAcMnS4", "space_group": "P2_1/m", "property": "relaxed structure and formation energy", "method": {"name": "r²SCAN+rVV10", "program": "dft", "known_error": "On compounds with a large volume per atom in our tests, it missed measured formation enthalpies by 0.06 eV per atom and volumes by 1.7% on average."}, "notes": ["A learned potential took the relaxation's first steps, and DFT finished it. No distortion of lower symmetry was looked for, except any that an order of spins or orbitals brings, so the crystal may be unstable against one.", "The values with spin–orbit coupling rest on a further run, with no atom moved and the spins started along c. All the others leave it out.", "The hull is built from a list of measured and predicted phases of these elements, in the same method. Most of those were relaxed by a learned potential and then loosely by DFT, which in a few left the potential's cell as it was.", "In our tests the cohesive energies of 22 transition metals missed by 0.4 eV per atom on average, and a compound carries its elements' errors in proportion.", "A label such as S1 counts that element's sites, in the structure's order.", "Our list of phases has no other structure of this formula, so none was compared.", "Actinium has no stable isotope, so this crystal is radioactive.", "Its gap is called direct or indirect in the zone of the magnetic cell, which is twice as large as the crystal's primitive cell and folds its bands.", "Without a U, the gap in r²SCAN+rVV10 of a compound with moments on an open d shell can be several times too narrow.", "r²SCAN+rVV10 can choose the wrong magnetic order, or give one to a crystal that really has none."], "structure": {"cell": {"a": 7, "b": 6.493, "c": 9.385, "beta": 107.18}, "sites": [["Cs", "2e", 0.2171, 0.25, 0.4355], ["Mn", "2e", 0.7008, 0.25, 0.8102], ["Ac", "2e", 0.2586, 0.25, 0.9541], ["S", "2e", 0.8775, 0.25, 0.0455], ["S", "2e", 0.9154, 0.25, 0.6834], ["S", "4f", 0.4852, 0.0007, 0.7814]], "relaxed_in": "r²SCAN+rVV10", "before_relaxation": {"source": "a calculated one from the Alexandria database", "space_group": "P2_1/m", "cell": {"a": 7.071, "b": 6.516, "c": 9.578, "beta": 105.65}, "sites": [["Cs", "2e", 0.2281, 0.25, 0.4415], ["Mn", "2e", 0.7076, 0.25, 0.8214], ["Ac", "2e", 0.2566, 0.25, 0.9527], ["S", "2e", 0.8807, 0.25, 0.0485], ["S", "2e", 0.9183, 0.25, 0.6922], ["S", "4f", 0.4948, 0.0002, 0.7899]]}}, "values": {"formation_energy_eV_per_atom": -1.551, "energy_above_hull_meV_per_atom": 96, "cohesive_energy_eV_per_atom": 4.46, "band_gap_eV": 0.53, "gap_is_direct": false, "least_direct_gap_eV": 0.56, "density_g_per_cm3": 4.43, "volume_Å3_per_atom": 29.11, "magnetic_order": "antiferromagnetic", "kind_of_order_is_decided_in_this_method": true, "net_moment_μB_per_formula_unit": 0.0, "formation_energy_with_spin_orbit_eV_per_atom": -1.549, "band_gap_with_spin_orbit_eV": 0.53, "dimensions_of_bonding": 3, "is_polar": false, "nearest_neighbours_Å": {"Mn–S": 2.17, "Ac–S": 2.94, "Cs–S": 3.47}, "neighbours": {"Cs": "8 S at 3.47 to 3.73 Å", "Mn": "4 S (3 at 2.17 and 1 at 2.19 Å) [MnS₄ tetrahedron, angles 96 to 120°]", "Ac": "8 S at 2.94 to 3.38 Å", "S1": "1 Mn at 2.19 Å, 3 Ac (1 at 3.03 and 2 at 3.38 Å) and 1 Cs at 3.73 Å", "S2": "1 Mn at 2.17 Å, 1 Ac at 2.94 Å and 3 Cs (2 at 3.47 and 1 at 3.57 Å)", "S3": "1 Mn at 2.17 Å, 2 Ac at 3.05 and 3.07 Å and 2 Cs at 3.62 and 3.69 Å"}, "shortest_distances_of_other_pairs_Å": {"Mn–Ac": 3.72}, "lowest_mixture_of_other_formulas": [{"formula": "Cs2Mn3S4", "space_group": "Ibam", "share_of_atoms": 0.429, "formation_energy_eV_per_atom": -1.342, "structure_is_from": "the Materials Project"}, {"formula": "AcS2", "space_group": "Pnma", "share_of_atoms": 0.429, "formation_energy_eV_per_atom": -2.207, "structure_is_by_analogy": true}, {"formula": "Cs2S5", "space_group": "P2_12_12_1", "share_of_atoms": 0.083, "formation_energy_eV_per_atom": -0.779, "structure_is_from": "the Materials Project"}, {"formula": "Cs2S3", "space_group": "Cmc2_1", "share_of_atoms": 0.059, "formation_energy_eV_per_atom": -1.021, "structure_is_from": "the Materials Project"}], "energy_above_that_mixture_meV_per_atom": 96}, "notes_on_the_results": {"notes": ["Through its 4 S, Mn shares edges with 4 Ac. Through its 8 S, Ac shares edges with 4 Mn and 4 Ac, and corners with 2 Ac. That count leaves out Cs.", "The formation energy is relative to bcc Cs, antiferromagnetic δ-Mn (lower in r²SCAN+rVV10 than its usual form), fcc Ac and orthorhombic S₈."]}, "run_times": {"relaxation_and_ground_state": ["The learned potential PET-OMat, first guess at the structure, which DFT may not use (14 atoms): 9 s on 4 vCPUs (Intel Xeon).", "r²SCAN+rVV10 single point, 2 runs (14 atoms): 30 s (36 k-points, light settings) and 2.1 min (24 k-points, spin-polarised) on 4 vCPUs (Intel Xeon).", "r²SCAN+rVV10 single point, 17 runs (spin-polarised): from 15 s (28 atoms, 18 k-points, light settings) to 2.2 min (28 atoms, 48 k-points) on 16 vCPUs, summing to 10 min.", "r²SCAN+rVV10 relaxation, 2 runs (spin-polarised): 2.7 min (14 atoms, 90 k-points, 8 steps) and 4.9 min (28 atoms, 24 k-points, 6 steps) on 16 vCPUs.", "r²SCAN+rVV10 single point with band energies, 3 runs (28 atoms, spin-polarised): from 3.2 min (3×3×3 k-mesh, bands at 14 k-points) to 6.7 min (48 k-points, bands at 131 k-points) on 16 vCPUs (Intel Xeon), summing to 16 min.", "r²SCAN+rVV10+SOC single point with band energies (28 atoms, 3×3×3 k-mesh, bands at 14 k-points): 26 min on 16 vCPUs (Intel Xeon).", "Together these used 16 vCPU-hours."]}}